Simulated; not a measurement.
{"formula": "MgZn4O5", "space_group": "P3m1", "property": "piezoelectric response", "method": {"name": "r²SCAN, from the Berry phases and stresses of strained cells, the Born charges and the vibrations at Γ, at 0 K", "program": "dft", "known_error": "In our tests of r²SCAN on three crystals like wurtzite, d₃₃ was 2 to 20% from the measured one, and a soft crystal's coefficients, or those whose electrons' and atoms' parts largely cancel, can be much further off."}, "notes": ["The coefficients are the independent ones of one domain, in Voigt's notation, with x along a and y in the plane of a and b. e is for a held strain, and d for a free crystal.", "The remaining notes are on the crystal's structure and ground state.", "The gap of an oxide of Zn, Cd, In or tetravalent Sn in r²SCAN is often half the real one."], "structure": {"cell": {"a": 3.245, "c": 25.895}, "sites": [["Mg", "1a", 0, 0, 0], ["Mg", "1a", 0, 0, 0.1993], ["Zn", "1a", 0, 0, 0.3981], ["Zn", "1a", 0, 0, 0.5985], ["Zn", "1a", 0, 0, 0.799], ["Zn", "1b", "1/3", "2/3", 0.0984], ["Zn", "1b", "1/3", "2/3", 0.2978], ["Zn", "1b", "1/3", "2/3", 0.4983], ["Zn", "1b", "1/3", "2/3", 0.6988], ["Zn", "1b", "1/3", "2/3", 0.8992], ["O", "1a", 0, 0, 0.1229], ["O", "1a", 0, 0, 0.3215], ["O", "1a", 0, 0, 0.522], ["O", "1a", 0, 0, 0.7224], ["O", "1a", 0, 0, 0.9235], ["O", "1b", "1/3", "2/3", 0.0221], ["O", "1b", "1/3", "2/3", 0.2214], ["O", "1b", "1/3", "2/3", 0.4218], ["O", "1b", "1/3", "2/3", 0.6222], ["O", "1b", "1/3", "2/3", 0.8227]], "relaxed_in": "r²SCAN", "starting_structure": "a calculated one from the Materials Project"}, "values": {"largest_longitudinal_e_C_per_m2": 1.37, "largest_longitudinal_d_pC_per_N": 13.2, "largest_shear_d_pC_per_N": 17.5, "size_of_hydrostatic_d_pC_per_N": 0.9, "largest_longitudinal_g_mV_m_per_N": 129, "largest_thickness_coupling_k2_percent": 10.7, "largest_shear_thickness_coupling_k2_percent": 16.7, "largest_clamped_film_e31f_C_per_m2": 1.34, "largest_harvesting_figure_GPa": 21.1, "e_C_per_m2": {"e15": 0.48, "e22": 0.0, "e31": 0.62, "e33": -1.37}, "d_pC_per_N": {"d15": 11.8, "d22": -0.1, "d31": 6.1, "d33": -13.2}, "elastic_constants_GPa": {"C11": 209, "C12": 124, "C13": 108, "C33": 205, "C44": 40.8, "C14": -0.4}}, "ground_state": {"method": "r²SCAN", "program": "dft", "energy_above_hull_meV_per_atom": 22, "magnetic_order": "none"}, "notes_on_the_results": {"notes": ["The longitudinal e is largest in size along c, at −1.37 C/m². Of that, +0.55 comes from the electrons with the atoms held, and −1.92 from the atoms' shifts, to which the vibration at 401 cm⁻¹ (68% O, 19% Mg and 13% Zn, by kinetic energy) gives −1.57.", "A plate's most nearly longitudinal thickness vibration has a coupling k² of up to 10.7%, with the plate's normal along c. Along it, the static permittivity with the cell held is 8.7, and the stiffness against stretching is 205 GPa. A shear thickness vibration's k² is up to 16.7%, with the normal along (x, y, z) = (0.00, −0.55, 0.84). Its motion is along (x, y, z) = (0.00, 0.86, 0.51), with an e of 0.85 C/m² in size and a stiffness at zero field of 48.0 GPa. The static permittivity along that normal is 8.5.", "In a film that its substrate holds in the plane, the transverse coefficient e₃₁,f, which is the charge on its faces for a stretch in the plane, is up to 1.34 C/m² in size, with the film's normal along c. With that normal, e₃₁,f is +1.34 C/m² for any stretch in the plane. Of the +1.34, −0.57 comes from the electrons with the atoms held, and +1.91 from the atoms' shifts, to which the vibration at 401 cm⁻¹ (68% O, 19% Mg and 13% Zn, by kinetic energy) gives +1.58. The harvesting figure e₃₁,f²/ε is up to 21.1 GPa, with the normal along c, where the film's relative permittivity is 9.7.", "In size, the largest longitudinal d is 13.2 pC/N, along c. The largest voltage coefficient g of a plate with electrodes on its faces, which is d over the free crystal's permittivity, both along its normal, is 129 mV m/N, along c. The largest shear coefficient of any cut is 17.5 pC/N in size, with the field along (x, y, z) = (0.00, −0.52, 0.85), and the shear in a plane that contains the field. The hydrostatic coefficient, which is the polarisation that an equal pressure on all sides gives, is 0.9 pC/N in size. For a field along the polar axis, in whichever sense gives the larger result, the least of the three principal strain coefficients is −6.1 pC/N."]}, "run_times": {"this_property": ["r²SCAN DFPT Γ-point phonons, permittivity and Born charges with their ground state (20 atoms, 144 k-points, further k-points of its own for the field's response): 92 s on 16 vCPUs (AMD EPYC).", "r²SCAN single point with Berry-phase polarisation, 5 runs (20 atoms, 200 k-points): 3.2 to 14 min each on 4 vCPUs, summing to 34 min.", "Together these used 2.7 vCPU-hours."]}}